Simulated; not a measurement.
{"material": "ZrO2 with Si on 6.25% of the cation sites and Ce on 6.25% of the cation sites, stress-free", "series": ["Fluorite oxides with 2 Si on cation sites and 2 Ce on cation sites, in a cell of 32 formula units, stress-free: the host changes", "ZrO2 with n Si on cation sites and n Ce on cation sites, in a cell of 32 formula units, stress-free: the number n changes", "ZrO2 with 2 Si on cation sites and 2 X on cation sites, in a cell of 32 formula units, stress-free: the element X changes"], "method": "Plane-wave PAW DFT in our DFT code, with static nuclei, in a neutral periodic cell of 32 formula units, Zr28Si2Ce2O64. Structures were searched with the learned potential PET-MAD, which also proposed the steps, and relaxed on r²SCAN+rVV10's forces at the k-point (¼, ¼, ¼). Values in r²SCAN, PBEsol and LDA are each relaxed again in that functional, on its own lattice, and HSE06's are single points on the r²SCAN+rVV10 structures. Energies, gaps and charges are taken on four k-points that include Γ, after a search for lower electronic states, which also tries spin in the main method, and in the others if the gap is narrow. A gap is between the last filled and the first empty level there, a defect's included. The smooth cutoff is centred at 570 eV, or 510 eV in HSE06. The cell's edges are free and its angles held. The polar phase's long axis is a, its polar and spacer layers alternate along b, and its polar axis is c. Space groups are those of the pure oxides. The starting state was tested for a plateau by relaxing its atoms further, towards 0.001 eV/Å, and then its cell if they moved, and any fall of over 0.5 meV per formula unit was kept. The reversed states and any minimum on a route weren't tested so. The cations are in one fixed quasi-random arrangement. Coordinations are Hoppe's effective ones, with their weighted bond lengths. The dopants' and vacancies' sites aren't searched again in the reversed state, so it can differ in energy. Uniform reversal is a climbing elastic band on which the rows of anions along c are held in step, as is the ions' net shift along a and b. The atoms are otherwise free. A barrier is its top over the starting state. That top wasn't tested for a second unstable direction, so a lower way may lie beside it. The polarisation is half the charge that a reversal moves along c, by Berry phases. Those phases, and the images' and the reversed state's energies, are at (¼, ¼, ¼). The steepest slope is the field along c at which the band's own path would run downhill throughout. Nothing is relaxed in a field, so it only estimates the intrinsic coercive field. Real films switch by nuclei and moving walls, at lower fields.", "known_errors": ["The checks against measurements give mean differences, for r²SCAN+rVV10 unless another method is named. Our marks were set beforehand. A value's is in brackets, and changes between compositions or stresses have to be within 50% of their size, with 80% going the right way.", "The polarisation by the tetragonal route, against spontaneous ones inferred from Y-doped HfO2 films: 12% off on 3 values (mark 20%). This met our marks.", "That polarisation, against √3 times the remanent one of (111) HfO2 films with Ce, Y or Zr: 2.1 times as large on 5 values (mark 20%); the changes are 46% off; 2 of 2 go the right way. This missed our marks. A remanent value counts only the part of a film that is polar and switches.", "The steepest slope of a uniform reversal's energy against its polarisation, on the route where it's least, against the coercive fields along c of (111) HfO2 films with Ce, Y or Zr: 7.7 times as large on 5 values (mark 50%). This missed our marks. Films switch by nuclei and moving walls.", "Barriers have no measured values. Other dopants weren't checked, nor the effects of vacancies or strain.", "VASP's r²SCAN+rVV10 differs by 4% on 22 barriers (of 74 meV per formula unit on average).", "In undoped crystals, on 24 barriers (of 106 meV per formula unit on average), the differences from the RPA are 5% for r²SCAN+rVV10, 7% for r²SCAN, 5% for PBEsol, 9% for LDA and 12% for HSE06.", "The free path is searched twice, the second time harder, and the lower sound one is kept. ", "Our DFT code warns that the Berry phases' mesh is coarse, but 2×2×4 k-points changed 15 polarisations by 0.3% at most.", "Another quasi-random arrangement of the dopants changed 48 uniform barriers by 11% on average, and 37 meV per formula unit at most."], "doubts": ["Some of these results are doubtful; see the notes after them."], "starting_state": {"r²SCAN+rVV10": {"a_b_c_A": [5.289, 5.071, 5.083], "volume_per_cation_site_A3": 34.08, "by_element": {"Si": {"coordination": 4.7, "bond_A": 1.775, "bader_charge_e": 3.27}, "Zr": {"coordination": 6.5, "bond_A": 2.138, "bader_charge_e": 2.69}, "Ce": {"coordination": 6.5, "bond_A": 2.25, "bader_charge_e": 2.41}, "O": {"coordination": 3.1, "bond_A": 2.096, "bader_charge_e": -1.35}}, "mean_anion_shifts_from_fluorite_A": {"tetragonal_along_a": 0.373, "polar_along_c": 0.242, "antipolar_along_c": 0.284}}, "gap_eV": {"r²SCAN+rVV10": 2.26, "HSE06": 3.91}}, "uniform_reversal": {"by the tetragonal structure": {"motion": "The threefold oxygens go back through their fluorite sites, and the same layers end polar.", "no_band_to_a_reversed_state": "In r²SCAN+rVV10 the reversed state relaxed to a structure nearer to the tetragonal phase. It ended 0.24 Å rms from the pure tetragonal phase, with 0 atoms over 0.7 Å from its sites, and 6% of the way to the monoclinic phase.", "barrier_to_the_tetragonal_phase_meV_per_formula_unit": {"r²SCAN+rVV10": 4.8, "HSE06": 2.8}, "r²SCAN+rVV10": {"tetragonal_minimum": "yes", "anions'_mean_travel_against_the_cations_A": 0.257, "effective_charge_of_an_anion_over_that_travel_e": -1.96, "images": {"charge_switched_uC_per_cm2": [0.0, 4.9, 11.0, 19.6, 28.2, 38.4, 47.2], "energy_meV_per_formula_unit": [0.0, 4.7, -5.6, -24.7, -56.2, -87.6, -97.7], "largest_force_left_eV_per_A": 0.06}}, "top": {"r²SCAN+rVV10": {"a_b_c_A": [5.299, 5.073, 5.082], "volume_per_cation_site_A3": 34.15, "by_element": {"Si": {"coordination": 4.7, "bond_A": 1.786, "bader_charge_e": 3.27}, "Zr": {"coordination": 6.4, "bond_A": 2.133, "bader_charge_e": 2.69}, "Ce": {"coordination": 6.5, "bond_A": 2.246, "bader_charge_e": 2.41}, "O": {"coordination": 3.0, "bond_A": 2.095, "bader_charge_e": -1.35}}, "mean_anion_shifts_from_fluorite_A": {"tetragonal_along_a": 0.378, "polar_along_c": 0.215, "antipolar_along_c": 0.245}}, "gap_eV": {"r²SCAN+rVV10": 2.27, "HSE06": 3.92}}}, "with the layers changing roles": {"motion": "The spacer layers turn polar as the polar ones turn into spacers. Halfway is the Pbcn structure, or the tetragonal one where the antipolar shift vanishes.", "no_band_to_a_reversed_state": "In r²SCAN+rVV10 the reversed state relaxed to a structure nearer to the tetragonal phase. It ended 0.24 Å rms from the pure tetragonal phase, with 0 atoms over 0.7 Å from its sites, and 6% of the way to the monoclinic phase."}, "across the cation planes": {"motion": "The threefold oxygens go on through a plane of cations, by the Pbcm structure. That moves charge the opposite way to the other two routes.", "no_band_to_a_reversed_state": "In r²SCAN+rVV10 the reversed state relaxed to a structure nearer to the tetragonal phase. It ended 0.24 Å rms from the pure tetragonal phase, with 0 atoms over 0.7 Å from its sites, and 7% of the way to the polar phase."}}, "notes_on_the_results": {"doubts": ["In r²SCAN, the polar phase relaxed to a structure nearer to the tetragonal phase. It ended 0.32 Å rms from the pure tetragonal phase, with 1 atom over 0.7 Å from its sites, and 12% of the way to the antipolar phase."]}, "run_times": ["tighter r²SCAN+rVV10 relaxations of the phases in our DFT code, 11 runs (96 atoms): 52 to 202 s each on 8 vCPUs (AMD EPYC 9755).", "one route's r²SCAN+rVV10 relaxations and elastic bands in our DFT code, with starts and steps from PET-MAD, 3 runs (96 atoms): 335 to 1,126 s each on 8 vCPUs (AMD EPYC 9755).", "r²SCAN+rVV10 single points in our DFT code, with a search for lower electronic states and Bader charges (96 atoms): 1,487 s on 8 vCPUs (AMD EPYC 9755).", "the phases, bands and saddle relaxed again in r²SCAN, in our DFT code, with steps from PET-MAD (96 atoms): 428 s on 8 vCPUs (AMD EPYC 9755).", "tighter r²SCAN relaxations of the phases in our DFT code (96 atoms): 165 s on 8 vCPUs (AMD EPYC 9755).", "r²SCAN single points in our DFT code, with a search for lower electronic states (96 atoms): 252 s on 8 vCPUs (AMD EPYC 9755).", "the phases, bands and saddle relaxed again in PBEsol, in our DFT code, with steps from PET-MAD (96 atoms): 231 s on 8 vCPUs (AMD EPYC 9755).", "tighter PBEsol relaxations of the phases in our DFT code (96 atoms): 155 s on 8 vCPUs (AMD EPYC 9755).", "PBEsol single points in our DFT code, with a search for lower electronic states (96 atoms): 225 s on 8 vCPUs (AMD EPYC 9755).", "the phases, bands and saddle relaxed again in LDA, in our DFT code, with steps from PET-MAD (96 atoms): 221 s on 8 vCPUs (AMD EPYC 9755).", "tighter LDA relaxations of the phases in our DFT code (96 atoms): 160 s on 8 vCPUs (AMD EPYC 9755).", "LDA single points in our DFT code, with a search for lower electronic states (96 atoms): 254 s on 8 vCPUs (AMD EPYC 9755).", "HSE06 single points in our DFT code, with a search for lower electronic states (96 atoms): 52 s on one H100.", "r²SCAN+rVV10 single points in our DFT code, with a search for lower electronic states and Berry phases (96 atoms): 516 s on 8 vCPUs (Intel Xeon 6975P-C).", "r²SCAN+rVV10 single points in our DFT code, with a search for lower electronic states (96 atoms): 229 s on 8 vCPUs (AMD EPYC 9755)."]}